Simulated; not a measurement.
{"formula": "NbCoB2", "space_group": "Pnma", "property": "plasma frequency and Fermi velocity", "method": {"name": "r²SCAN", "program": "The DFT code and BoltzTraP2 26.3.1", "known_error": "In our tests on 28 metals, its plasma frequencies missed the measured ones by 13% in the median and were mostly too high, most of all in the magnets Fe and FeSn, at 1.7 and 2.6 times the measured."}, "notes": ["BoltzTraP2 interpolated the bands from 935 irreducible k-points. The sums over the Fermi surface are at 300 K, without spin–orbit coupling. The plasma frequency is Drude's, unscreened. All electrons are taken to have one mean free path λ, which isn't calculated. Correlations that make electrons heavier are left out.", "These are the figures of the magnetic order that is given, and can change much with that order.", "The remaining notes are on the crystal's structure and ground state.", "r²SCAN can give a metal moments that are too large, or that the real one lacks, and can choose the wrong order."], "values": {"plasma_frequency_eV": 2.75, "rms_fermi_velocity_1e5_m_per_s": 2.8, "resistivity_times_mean_free_path_1e-16_ohm_m2": 20.0, "lowest_plasma_frequency_eV": 2.04, "highest_plasma_frequency_eV": 3.17, "resistivity_times_mean_free_path_along_best_axis_1e-16_ohm_m2": 16.6, "resistivity_times_mean_free_path_along_worst_axis_1e-16_ohm_m2": 30.4}, "structure": {"cell": {"a": 6.061, "b": 3.083, "c": 8.213}, "sites": [["Nb", "4c", 0.1328, 0.25, 0.1323], ["Co", "4c", 0.4956, 0.25, 0.8871], ["B", "4c", 0.168, 0.25, 0.8302], ["B", "4c", 0.2425, 0.25, 0.4226]], "relaxed_in": "r²SCAN", "starting_structure": "a measured one from the Crystallography Open Database"}, "ground_state": {"method": "r²SCAN", "program": "dft", "energy_above_hull_meV_per_atom": 0, "magnetic_order": "antiferromagnetic"}, "notes_on_the_results": {"notes": ["The plasma frequency is 3.17 eV along a, 2.91 along b and 2.04 along c, with a root mean square of 2.75.", "The resistivity times λ is 16.6 × 10⁻¹⁶ Ω m² along a, 17.5 along b and 30.4 along c, with a harmonic mean of 20.0."]}, "run_times": {"this_property": ["r²SCAN single point with band energies, 6 runs (16 atoms, 528 k-points, spin-polarised): from 41 s (bands at 144 k-points) to 2.5 min (bands at 320 k-points) on 16 vCPUs, summing to 11 min.", "BoltzTraP2, band interpolation and Boltzmann transport, 3 runs (16 atoms, 14 bands): from 5 s (144 irreducible k-points) to 8 s (935 irreducible k-points) on 4 vCPUs (AMD EPYC), summing to 18 s.", "Together these used 3.0 vCPU-hours."]}}